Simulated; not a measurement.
{"formula": "GaAlO3", "space_group": "Pna2_1", "property": "surface energy and band edges", "of": {"face": "(1 0 1)", "terminations": ["GaAl, with O at 0.29 Å beneath it as cut", "Ga, with Al at 0.43 Å beneath it as cut"]}, "method": {"name": "r²SCAN on a slab", "program": "dft"}, "notes": ["The cut breaks 11.4 Al–O (1.83 to 2.37 Å) and 9.1 Ga–O (1.81 to 2.01 Å) bonds per nm², for the two new faces together.", "The slab's two sides differ, so its energy and stress are their means, and any pair of numbers is in the order of the terminations.", "The slab is bare and stoichiometric. A learned potential (PET-OMat) chose its cut.", "The remaining notes are on the crystal's structure and ground state.", "The gap in r²SCAN is typically 20 to 30% too narrow, by our tests."], "caution": "Some of these results are doubtful; see the notes after them.", "structure": {"cell": {"a": 4.94, "b": 8.513, "c": 9.063}, "sites": [["Ga", "4a", 0.1811, 0.1495, 0], ["Ga", "4a", 0.1848, 0.8421, 0.1862], ["Al", "4a", 0.1787, 0.4659, 0.2016], ["Al", "4a", 0.1888, 0.1576, 0.4093], ["O", "4a", 0.0175, 0.6793, 0.0592], ["O", "4a", 0.0301, 0.3359, 0.0597], ["O", "4a", 0.0372, 0.0126, 0.5605], ["O", "4a", 0.1491, 0.8308, 0.8223], ["O", "4a", 0.1511, 0.5073, 0.7909], ["O", "4a", 0.1685, 0.155, 0.7954]], "relaxed_in": "r²SCAN", "starting_structure": "a calculated one from the Materials Project", "slab": {"atoms": 200, "thickness_A": 21.7, "surface_cell": {"a": 8.51, "b": 10.32, "gamma": 90.0}}}, "values": {"mean_surface_energy_J_per_m2": null, "ionisation_energy_eV": null, "electron_affinity_eV": null}, "ground_state": {"method": "r²SCAN", "program": "dft", "energy_above_hull_meV_per_atom": 30, "magnetic_order": "none"}, "notes_on_the_results": {"notes": ["As cut, the slab has an electric field inside, from a polar cut or from charge that passes between its sides, and it wasn't relaxed. Another termination of this face needn't have one. Such a field tilts a slab's levels, and makes its energy depend on its thickness. So its figures are unreliable, and none is given as a value."], "on_the_method": {"known_error": "None applies, since it gives no value."}}, "run_times": {"this_property": ["The learned potential PET-OMat, first guess at the structure, which DFT may not use (40 atoms): 12 s on 4 vCPUs (AMD EPYC).", "The learned potential PET-OMat, screening and relaxations of candidate slabs, 5 runs: from 71 s (at most 128 atoms, 1 face) to 5.2 min (at most 128 atoms, 9 faces) on 16 vCPUs, summing to 17 min.", "r²SCAN single point, 14 runs: from 16 s (80 atoms, 6 k-points, cell with vacuum) to 13 min (200 atoms, 42 k-points, cell with vacuum) on 16 vCPUs (AMD EPYC), summing to 30 min.", "r²SCAN single point, 4 runs (40 atoms): from 27 s (45 k-points) to 36 s (36 k-points) on 4 vCPUs (AMD EPYC), summing to 2.1 min.", "r²SCAN relaxation in a fixed cell, 6 runs (cell with vacuum): from 36 s (80 atoms, 8 k-points, 6 steps) to 2.3 min (200 atoms, 4 k-points, 9 steps) on 16 vCPUs (AMD EPYC), summing to 7.6 min.", "r²SCAN single point with band energies, 3 runs (cell with vacuum): from 2.0 min (120 atoms, 15 k-points, bands at 18 k-points) to 5.0 min (200 atoms, 9 k-points, bands at 14 k-points) on 16 vCPUs (AMD EPYC), summing to 12 min.", "r²SCAN single point with band energies, 2 runs (40 atoms, bands at 1 k-point): 23 s (16 k-points) and 33 s (45 k-points) on 4 vCPUs (AMD EPYC).", "HSE06 single point with band energies (40 atoms, 16 k-points, bands at 1 k-point): 34 s on 16 vCPUs (AMD EPYC).", "HSE06 single point, 2 runs (cell with vacuum): 83 s (80 atoms, 6 k-points) and 2.4 min (120 atoms, 4 k-points) on 16 vCPUs (AMD EPYC).", "Together these used 19 vCPU-hours.", "These runs were for 5 cuts of its faces together."]}}